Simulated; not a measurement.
{"formula": "CdZnTe2", "space_group": "P-4m2", "property": "vacancy", "of": {"defect": "Te vacancy", "charge": 0}, "method": {"name": "r²SCAN+rVV10 supercell, relaxed in a fixed cell", "program": "dft", "known_error": "In 25 pure metals the vacancy's energy was 0.3 eV from the measured one on average and up to 1.1 eV off, and five vacancies other than O's in compounds with a gap were 0.2 to 1.1 eV too low; no alloy or metallic compound was checked, and of magnetic compounds only two oxides, whose O vacancies were 0.3 and 0.9 eV too high."}, "notes": ["It is in a supercell of 64 atoms that repeats every 12.7 Å.", "In the compound the chemical potential of Te is at most its element's, and wherever it is lower, the vacancy costs less by as much.", "Only the neutral defect was calculated, though in a crystal with a gap a charged one may cost less.", "The values leave out spin–orbit coupling.", "The remaining notes are on the crystal's structure and ground state.", "The gap in r²SCAN+rVV10 is typically 20 to 30% too narrow, by our tests.", "With spin–orbit coupling a gap in r²SCAN+rVV10 is usually too narrow, so it needn't be nearer the real one than the gap without."], "structure": {"cell": {"a": 4.436, "c": 6.346}, "sites": [["Cd", "1a", 0, 0, 0], ["Zn", "1c", 0.5, 0.5, 0.5], ["Te", "2g", 0, 0.5, 0.2705]], "relaxed_in": "r²SCAN+rVV10", "starting_structure": "an ordered model of a disordered alloy, made by putting other elements into a structure from the Materials Project or the Crystallography Open Database and relaxing it with the learned potential PET-OMat"}, "values": {"formation_energy_with_its_atom_put_in_its_element_eV": 2.71, "the_same_with_no_atom_moved_eV": 4.07, "element_as": "trigonal Te (space group P3_121)", "change_of_net_moment_muB": 0.0}, "ground_state": {"method": "r²SCAN+rVV10", "program": "dft", "energy_above_hull_meV_per_atom": 12, "magnetic_order": "none"}, "notes_on_the_results": {"notes": ["Relaxing moves the nearest atoms: 2 Zn by 0.54 Å outwards on average; 2 Cd by 0.86 Å inwards on average. The only distance that shortens by 0.4 Å or more, to under 3.6 Å, is Cd–Cd, from 4.44 to 2.78 Å.", "The crystal's gap in r²SCAN+rVV10 is 1.38 eV, and the vacancy leaves no level deep in it, and no free electrons or holes. Its filled levels lie in the valence band or near it, so any electrons that it frees lie that low, which doesn't rule out a deep donor.", "A learned potential (PET-OMat) gave DFT its first guess. It also pushed the atoms around this vacancy to look for other minima, and the lowest that it reached in that way led DFT to the same energy as another starting structure. From the undistorted crystal, DFT reached the same energy.", "The remaining notes are on the crystal's structure and ground state.", "Another structure of this formula, one from the Materials Project in space group I-42d, lies 8 meV per atom below the crystal."]}, "run_times": {"this_property": ["The learned potential PET-OMat, relaxations of a supercell with a vacancy (63 atoms, 1 defect position): 33 s on 16 vCPUs (Intel Xeon).", "r²SCAN+rVV10 relaxation in a fixed cell, 4 runs (4 k-points): from 52 s (63 atoms, 5 steps) to 84 s (63 atoms, 10 steps) on 16 vCPUs (AMD EPYC), summing to 4.5 min.", "r²SCAN+rVV10 single point, 8 runs (63 atoms): from 25 s (4 k-points) to 1.8 min (3×3×3 k-mesh) on 16 vCPUs (AMD EPYC), summing to 8.0 min.", "r²SCAN+rVV10 single point, 2 runs (4 atoms): 6 s (64 k-points) and 11 s (432 k-points) on 4 vCPUs (AMD EPYC).", "Together these used 3.5 vCPU-hours.", "Its runs, timed or not, include those on the perfect crystal, but not any shared ones behind its element's energy."]}}